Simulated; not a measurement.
{"formula": "Sr5Bi2OS", "space_group": "P4/mmm", "property": "spin–orbit splittings at the band edges", "method": {"name": "r²SCAN with spin–orbit coupling", "program": "dft", "known_error": "In our tests on 11 semiconductors with no atom heavier than tellurium, r²SCAN's split-off energies were typically 5% under the measured ones (in Carrier and Wei, arXiv:cond-mat/0403409), while its gaps are usually too narrow, and its spin splittings have had only one test against measurement (Sakano et al., arXiv:1205.3005)."}, "notes": ["The bands, and so the gap, were made self-consistent with spin–orbit coupling, with no atom moved.", "The crystal has an inversion, which with time reversal keeps every level twofold, so no band's spins are split.", "The remaining notes are on the crystal's structure and ground state.", "Without spin–orbit coupling, the gap in r²SCAN+rVV10 of a compound of Pb, Bi or Po can be far wider than the real one, as it is in PbTe and Bi₂Te₃.", "With spin–orbit coupling a gap in r²SCAN+rVV10 is usually too narrow, so it needn't be nearer the real one than the gap without."], "structure": {"cell": {"a": 4.886, "c": 11.716}, "sites": [["Sr", "1a", 0, 0, 0], ["Sr", "2e", 0, 0.5, 0.5], ["Sr", "2h", 0.5, 0.5, 0.2458], ["Bi", "2g", 0, 0, 0.2895], ["O", "1d", 0.5, 0.5, 0.5], ["S", "1c", 0.5, 0.5, 0]], "relaxed_in": "r²SCAN+rVV10", "starting_structure": "a calculated one from the Alexandria database"}, "values": {"r²SCAN_gap_without_the_coupling_eV": 1.24, "r²SCAN_gap_with_the_coupling_eV": 0.71, "valence_top_at": "Γ", "conduction_bottom_at": "Γ", "valence_spin_splitting_meV": 0, "valence_spin_splitting_coefficient_α_eV_Å": 0, "conduction_spin_splitting_meV": 0, "conduction_spin_splitting_coefficient_α_eV_Å": 0}, "ground_state": {"method": "r²SCAN+rVV10", "program": "dft", "energy_above_hull_meV_per_atom": 76, "magnetic_order": "none"}, "notes_on_the_results": {"notes": ["Without the coupling, neither edge is a threefold level that lies clear of the other bands, so no split-off energy is given."]}, "run_times": {"this_property": ["r²SCAN single point, 2 runs (9 atoms): 7 s (32 k-points) and 11 s (128 k-points) on 4 vCPUs (AMD EPYC).", "r²SCAN single point with band energies, 2 runs (9 atoms, 32 k-points): 8 s (bands at 7 k-points) and 16 s (bands at 46 k-points) on 4 vCPUs (AMD EPYC).", "r²SCAN+SOC single point with band energies (9 atoms, 32 k-points, with a search for the band edges over many further k-points): 8 s on 16 vCPUs (AMD EPYC).", "Together these used 4.9 vCPU-minutes."]}}